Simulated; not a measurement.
{"formula": "LaSi", "space_group": "Pnma", "property": "relaxed structure and ground state", "method": {"name": "revPBE+D3", "program": "dft", "in_general": "The crystal is relaxed with density functional theory in a plane-wave PAW code, using revPBE+D3, with spin. That is revPBE, a GGA functional, with the D3(BJ) correction for dispersion forces. DFT starts from a learned potential's guess (PET-MAD or PET-OMat) where that lies near the starting structure, and from the starting structure too where the guess goes far. A few collinear magnetic orders are tried wherever a moment survives, and the relaxation keeps the starting symmetry unless such an order lowers it. All this is at 0 K, for perfectly ordered crystals, without zero-point energy, spin–orbit coupling or a Hubbard U."}, "structure": {"cell": {"a": 8.345, "b": 3.919, "c": 5.956}, "sites": [["La", "4c", 0.1786, 0.25, 0.1101], ["Si", "4c", 0.0334, 0.25, 0.6175]], "relaxed_in": "revPBE+D3", "starting_structure": "a measured one from the Crystallography Open Database", "before_relaxation": {"space_group": "Pnma", "cell": {"a": 8.38, "b": 3.99, "c": 6.02}, "sites": [["La", "4c", 0.1801, 0.25, 0.1136], ["Si", "4c", 0.0303, 0.25, 0.6087]]}}, "values": {"volume_Å3_per_atom": 24.35, "density_g_per_cm3": 5.69, "formation_energy_eV_per_atom": -0.798, "band_gap_eV": 0.0, "magnetic_order": "none"}, "measured": ["Measured at an unlisted temperature: a = 8.380 Å, b = 3.990 Å and c = 6.020 Å (Raman and Steinfink, Acta Crystallographica 22, 688, 1967; COD 2310388). The relaxed volume is 3.2% smaller. In the measured cell, the relaxed fractional coordinates put every atom within 0.06 Å of its measured place."], "notes_on_the_results": {"notes": ["Relaxed LaSi: space group Pnma, 8 atoms in the primitive cell, 24.35 Å³ per atom, 5.69 g/cm³", "Neighbours: La has 7 Si (4 at 3.10, 1 at 3.17 and 2 at 3.26 Å) and 8 La (4 at 3.76, 2 at 3.80 and 2 at 3.92 Å). Si has 2 Si at 2.47 Å (105° apart) and 7 La (4 at 3.10, 1 at 3.17 and 2 at 3.26 Å).", "Formation energy: −0.798 eV per atom, from double hcp La (space group P6_3/mmc) and Si (space group Fd-3m).", "Magnetism: no moments. No lower state came from starting with parallel or opposed spins.", "Band gap (revPBE+D3): none, so it is a metal. The density of states at the Fermi level, averaged over about 0.1 eV, is 0.85 per eV per atom."]}, "run_times": {"this_calculation": ["revPBE+D3 single point, 10 runs (8 atoms): from 6 s (168 k-points, light settings) to 22 s (168 k-points, spin-polarised, light settings) on 4 vCPUs (Intel Xeon), summing to 2.3 min.", "revPBE+D3 single point, 2 runs (16 atoms, 96 k-points, spin-polarised, light settings): 9 to 11 s each on 16 vCPUs (Intel Xeon).", "revPBE+D3 relaxation (8 atoms, 200 k-points, 6 steps): 17 s on 4 vCPUs (Intel Xeon).", "revPBE+D3 single point with band energies (8 atoms, 240 k-points, bands at 212 k-points): 22 s on 4 vCPUs (Intel Xeon).", "s-dftd3, D3 dispersion energies at several volumes (8 atoms): 1 s on 4 vCPUs (AMD EPYC).", "Together these used 17 vCPU-minutes."]}}